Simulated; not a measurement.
{"title": "On fluorinated wurtzite ZnO(10-10), with 11.9 F per nm², Hhfac hands one hfac to one Zn atom, and leaves with one of the surface's halogen atoms", "sort": "barrier of a ligand exchange", "process": "A model of a step in thermal atomic layer etching. Materials and reagents are varied systematically, so this pair needn't be a known or workable etch.", "equation": "F* + Hhfac → hfac* + HF", "notation": "A star marks what is bound to the surface. Each gas is the one written molecule, though some would condense or form dimers, as those of Al and Ga do strongly. hfac is hexafluoroacetylacetonate.", "surface": "fluorinated wurtzite ZnO(10-10), with 11.9 F per nm². The reacting atom is one of the top Zn atoms, chosen for its bonds to F. It starts with 4 F and 1 O as neighbours, of which no F is terminal. Only paths that hand the ligand to that atom were searched.", "series": [{"series": "On fluorides and fluorinated surfaces, Hhfac hands one hfac to a metal atom, and leaves with one of the surface's halogen atoms", "what_changes": "the surface", "here": "fluorinated wurtzite ZnO(10-10), with 11.9 F per nm²"}, {"series": "On fluorinated wurtzite ZnO(10-10), with 11.9 F per nm², HL hands one L to one Zn atom, and leaves with one of the surface's halogen atoms", "what_changes": "the ligand L", "here": "hfac"}], "method": {"slab": "The slab was cut from the bulk crystal, with 4 bilayers, of which the lowest 2 are held. Some of the top layer's O were each exchanged for two F, at places that were sought with the learned potential PET-MAD and ranked in r²SCAN+rVV10. That layer is an oxyfluoride, with about a quarter of the F below the surface. Its back has the same ending, which is held too. For this record DFT relaxed all but the 72 held atoms of the slab's 144 (Zn₆₄O₄₈F₃₂), in a periodic cell of 12.23 by 12.23 Å at 116° (1.34 nm²) that is 30 Å high.", "dft": "Plane-wave PAW DFT, with a cutoff of 570 eV (around which the plane waves fade out), the Γ point alone, Gaussian smearing of 0.02 eV and a dipole correction. Each gas is one molecule in a box, at the same cutoff. Structures were converged on r²SCAN+rVV10's own forces, to 0.03 eV/Å unless a doubt says otherwise, by our optimiser, in which a learned potential only chooses the next point. Each energy is then a single point with a search for lower electronic states, magnetic ones included. The values in HSE06-D3(BJ), rev-vdW-DF2, RPBE and ωB97M-V are such single points on r²SCAN+rVV10's structures, and not those methods' own minima or saddles. RPBE has no dispersion term, so can put a state that dispersion binds, as it does a large adsorbed molecule, far too high.", "search": "Paths were searched with the potential PET-MAD (PET-MAD-S 1.6, learned from r²SCAN without spin), with D3(BJ) added. From 32 choices of reacting atoms it relaxed 224 poses with the bonds half made, tried to climb from 37 of them to saddles, and drove the bonds from 20 other starts, and found 27 paths, repeats included. The choices were of these sorts: H goes to a bridging F of the same Zn atom; H goes to a bridging F that isn't bonded to that Zn atom. 4 of the lowest paths were then tried in DFT. The record gives one that runs downhill from the gas if there is one, and otherwise the lowest, preferring those without side reactions. Each saddle has a negative curvature in DFT, and was followed down on both sides. A lower path, or another reaction altogether, may exist. Any barrier between the gas and the path's start wasn't searched for in DFT. Where a path's products lie above its saddle, it was ranked mostly by their energy in the potential. The potential also searched for deeper bound states, from about 30 starts in which the ligand had already passed. In r²SCAN+rVV10, none had a rise to the products over 0.1 eV above the path's largest.", "zero_point_terms": "They are harmonic, from the vibrations of 12 atoms at and around the reacting bonds, with all the others held. None is given for a value whose free molecule isn't wholly among those atoms.", "warnings": "The optimiser's points go through the program's interface for dynamics, which can warn of a trajectory's energy whenever the search jumps to an unrelated structure. A real change of electronic state at a given structure shows against its single point, and is then listed as a doubt."}, "known_errors": ["This sort missed our check against the temperatures at which chlorosilanes begin to exchange Cl for F on fluoride powders, which tests only an order. Over 14 cases, the path's highest point over the free reagent in r²SCAN+rVV10 put 16 of 22 like pairs (73%) in the measured order, where the mark was 75% and chance gives 50%. No other reagent or sort of surface was tested. Si(CH₃)₄, which doesn't react, lay above SiCl₄ on 5 of the 5 fluorides that have both values, where the mark was 5 of 6. No single step's measured barrier was found.", "A search with twice the effort and another seed led DFT to a highest saddle or a product over 0.1 eV lower in 8 of 28 repeated cases (by up to 1.19 eV), and to another sort of outcome in 3. On bare oxides alone, it found a lower one in 4 of 7. A finer k-mesh changed 14 cases' energies by 0.003 eV on average (0.4% of their mean size), and by at most 0.01.", "Molecules and crystals passed our check of the changes between like cases, against measured or tabulated enthalpies, which include the vibrations that these energies lack. r²SCAN+rVV10's mean errors, with their shares of the enthalpies' mean size, were 0.17 eV (5%) for 19 sublimations of halides, 0.10 eV (9%) for 13 gaseous dimers and adducts, 0.31 eV (33%) for 9 gas reactions that each exchange two to four F for Cl (half of it from InF₃ alone) and 0.33 eV (35%) for 4 reactions that form gaseous acetylacetonates. In the first two groups its values mostly lie above the enthalpies. On r²SCAN+rVV10's structures the four shares were 4, 8, 50 and 52% in HSE06-D3(BJ); 11, 10, 39 and 46% in rev-vdW-DF2; 43, 42, 41 and 53% in RPBE; 4, 5, 35 and 24% in ωB97M-V.", "Energies are electronic ones, extrapolated to no smearing, with no zero-point, thermal or entropy terms and no spin–orbit coupling. They hold for this slab and coverage, and the slab's size wasn't varied for this case."], "doubts": ["Some of these results are doubtful; see the notes after them."], "reacting_bonds": {"site_and_mechanism": "H goes to a bridging F of the same Zn atom", "bonds_to_form": ["O146–Zn131", "H145–F144"], "bonds_to_break": ["H145–O158"], "bonds_free_to_break_or_stay": ["F144–Zn131"]}, "outcome": "Two saddles were found on the path. The step's largest rise is from the adsorbed complex to the products apart.", "values": [{"quantity": "barrier", "definition": "The energy of saddle 1 less that of the adsorbed complex. It's the path's largest rise from a minimum to a later saddle. The path itself starts 0.35 eV above the latter, and no barrier between those two was calculated. Each method takes its own largest such value, among the sound states that it calculated, so in HSE06-D3(BJ) and ωB97M-V it's from the adsorbed complex to saddle 2.", "eV": {"r²SCAN+rVV10": 0.45, "HSE06-D3(BJ)": 0.33, "rev-vdW-DF2": 0.31, "RPBE": -0.04, "ωB97M-V": 0.48}, "agreement": "The slab's 4 methods with dispersion span 0.17 eV, or 38% of r²SCAN+rVV10's value. RPBE, without dispersion, has the opposite sign to r²SCAN+rVV10.", "zero_point_term_to_add_eV": {"r²SCAN+rVV10": 0.0}}, {"quantity": "saddle's energy from the gas", "definition": "The energy of saddle 1 less that of the reactants apart. It's negative where the saddle lies below the gas's level. Each method takes its own largest such value, among the sound states that it calculated, so in ωB97M-V it's from the reactants apart to saddle 2.", "eV": {"r²SCAN+rVV10": -0.54, "HSE06-D3(BJ)": -0.36, "rev-vdW-DF2": -0.27, "RPBE": 0.63, "ωB97M-V": -0.45}, "agreement": "The slab's 4 methods with dispersion agree on the sign, and span 0.27 eV, or 50% of r²SCAN+rVV10's value. RPBE, without dispersion, has the opposite sign to r²SCAN+rVV10."}, {"quantity": "reverse barrier", "definition": "The energy of saddle 1 less that of the path's end. It's the largest such rise on the way back from the path's end. Each method takes its own largest such value, among the sound states that it calculated, so in HSE06-D3(BJ) and ωB97M-V it's from the path's end to saddle 2.", "eV": {"r²SCAN+rVV10": 0.27, "HSE06-D3(BJ)": 0.15, "rev-vdW-DF2": 0.12, "RPBE": -0.34, "ωB97M-V": 0.21}, "agreement": "The slab's 4 methods with dispersion span 0.15 eV, or 56% of r²SCAN+rVV10's value. RPBE, without dispersion, has the opposite sign to r²SCAN+rVV10.", "zero_point_term_to_add_eV": {"r²SCAN+rVV10": 0.05}}, {"quantity": "largest rise", "definition": "Each method's own largest rise from one state to a later one, between the reactants and the products, among the states that it calculated. In r²SCAN+rVV10 it's from the adsorbed complex to the products apart.", "eV": {"r²SCAN+rVV10": 0.61, "HSE06-D3(BJ)": 0.43, "rev-vdW-DF2": 0.49, "RPBE": 0.97, "ωB97M-V": 0.55}, "agreement": "The slab's 4 methods with dispersion span 0.18 eV, or 30% of r²SCAN+rVV10's value.", "zero_point_term_to_add_eV": {"r²SCAN+rVV10": -0.12}}, {"quantity": "adsorption energy", "definition": "The energy of the adsorbed complex less that of the reactants apart. It's negative where the gas binds, before it reacts. Only places near the reacting sites were searched.", "eV": {"r²SCAN+rVV10": -0.98, "HSE06-D3(BJ)": -0.69, "rev-vdW-DF2": -0.58, "RPBE": 0.67, "ωB97M-V": -0.93}, "agreement": "The slab's 4 methods with dispersion agree on the sign, and span 0.40 eV, or 41% of r²SCAN+rVV10's value. RPBE, without dispersion, has the opposite sign to r²SCAN+rVV10."}, {"quantity": "reaction energy", "definition": "The energy of the products apart less that of the reactants apart. It's negative where the step releases energy. The surface after was relaxed from this path's end, and may not be in its lowest form.", "eV": {"r²SCAN+rVV10": -0.37, "HSE06-D3(BJ)": -0.26, "rev-vdW-DF2": -0.09, "RPBE": 0.81, "ωB97M-V": -0.38}, "agreement": "The slab's 4 methods with dispersion agree on the sign, and span 0.29 eV, or 78% of r²SCAN+rVV10's value. RPBE, without dispersion, has the opposite sign to r²SCAN+rVV10."}, {"quantity": "reaction energy before anything leaves", "definition": "The energy of the path's end less that of the reactants apart.", "eV": {"r²SCAN+rVV10": -0.81, "HSE06-D3(BJ)": -0.51, "rev-vdW-DF2": -0.38, "RPBE": 0.97, "ωB97M-V": -0.66}, "agreement": "The slab's 4 methods with dispersion agree on the sign, and span 0.43 eV, or 53% of r²SCAN+rVV10's value. RPBE, without dispersion, has the opposite sign to r²SCAN+rVV10."}, {"quantity": "desorption energy of what leaves", "definition": "The energy of the products apart less that of the path's end. It includes the surface's relaxation afterwards, and no barrier to it was searched for.", "eV": {"r²SCAN+rVV10": 0.44, "HSE06-D3(BJ)": 0.25, "rev-vdW-DF2": 0.29, "RPBE": -0.16, "ωB97M-V": 0.28}, "agreement": "The slab's 4 methods with dispersion agree on the sign, and span 0.19 eV, or 43% of r²SCAN+rVV10's value. RPBE, without dispersion, has the opposite sign to r²SCAN+rVV10.", "zero_point_term_to_add_eV": {"r²SCAN+rVV10": -0.07}}, {"quantity": "reaction energy once the surface has settled", "definition": "The same equation's energy, with the surface after in the lowest form that a separate search found for the ligand on that atom. It was relaxed by DFT, at a cutoff of 570 eV throughout, and no path to it was calculated. This record's doubts don't cover that form. In that form, 1 of the surface's own O has changed site. That state's energy includes this, on which the methods can differ much.", "eV": {"r²SCAN+rVV10": -0.71, "rev-vdW-DF2": -0.3, "RPBE": 0.77, "HSE06-D3(BJ)": -0.44, "ωB97M-V": -0.74}, "agreement": "The slab's 4 methods with dispersion agree on the sign, and span 0.44 eV, or 62% of r²SCAN+rVV10's value. RPBE, without dispersion, has the opposite sign to r²SCAN+rVV10."}], "notes": ["Where two minima follow each other on the path, the saddle between them wasn't located. They can differ in conformation or in bonding.", "The potential also found a route to the products apart with no saddle, whose top it puts at -0.3 eV, so the gas may be able to leave without crossing this one.", "No rate is given, since the barrier or the vibrations that were calculated don't support one."], "states": {"about": "All of these are r²SCAN+rVV10's, unless a key names another method. An atom's number is its place in the cell, and a bonded neighbour is any atom within about 1.3 times the sum of the covalent radii, which at a saddle can be a mere contact. Energies count from the surface before the step, with any arriving gas far away. An imaginary wavenumber is from DFT's curvature along a direction that the optimiser's model gave, so its size is a lower limit. Stiff vibrations are the harmonic ones above 1300 cm⁻¹, of the atoms around the reacting bonds alone. A slab's gap and edges are those of the whole thin slab at its k-points, surface states and underside included, so they aren't the material's own. Where a molecule has no bound empty level, its LUMO is a state of its box. The dipole is the whole cell's, and is positive where its positive end is on top.", "in_order": [{"state": "the surface before the step", "is": "a minimum", "lengths_Å": {"F144–Zn131": 1.94}, "bonded_neighbours_Å": {"Zn131": "F139 1.92, F144 1.94, F122 2.08, F107 2.23, O117 2.01", "F144": "Zn131 1.94, Zn133 1.94"}, "bader_charges_e": {"Zn131": 1.46, "F144": -0.74}, "gap_eV": {"r²SCAN+rVV10": 1.79, "HSE06-D3(BJ)": 3.08}, "band_edges_from_the_vacuum_eV": {"r²SCAN+rVV10": {"highest_filled": -7.93, "lowest_empty": -6.14}, "HSE06-D3(BJ)": {"highest_filled": -8.88, "lowest_empty": -5.8}}, "dipole_e_Å": -0.04}, {"state": "the arriving gas", "is": "a molecule of C₅H₂O₂F₆", "lengths_Å": {"H145–O158": 1.01}, "stiff_vibrations_per_cm": [1388, 1543, 1665, 2895], "bonded_neighbours_Å": {"H145": "O158 1.01", "O146": "C147 1.23", "O158": "H145 1.01, C153 1.31"}, "bader_charges_e": {"H145": 0.65, "O146": -1.15, "O158": -1.16}, "homo_lumo_gap_eV": {"r²SCAN+rVV10": 3.76, "HSE06-D3(BJ)": 4.67}}, {"state": "the adsorbed complex", "is": "a minimum off the path, the lowest that was found with the gas whole, which may lie at another site", "energy_eV": -0.98, "lengths_Å": {"H145–O158": 0.98, "O146–Zn131": 2.22, "F150–Zn133": 2.76}, "stiff_vibrations_per_cm": [1400, 1450, 1635, 3413], "bonded_neighbours_Å": {"Zn131": "F144 1.94, F139 1.97, F122 2.18, F107 2.28, O117 2.05, O146 2.22", "Zn133": "O125 1.90, O117 2.08, F144 1.94, F138 1.95", "H145": "O158 0.98", "O146": "C147 1.24, Zn131 2.22", "F150": "C148 1.34", "O158": "H145 0.98, C153 1.31"}, "bader_charges_e": {"Zn131": 1.48, "Zn133": 1.41, "H145": 0.66, "O146": -1.21, "F150": -0.68, "O158": -1.16, "sum over the atoms from the gas": 0.01}, "gap_eV": {"r²SCAN+rVV10": 1.78, "HSE06-D3(BJ)": 3.07}, "dipole_e_Å": 0.35}, {"state": "the path's start", "is": "a minimum", "energy_eV": -0.63, "lengths_Å": {"O146–Zn131": 3.62, "H145–F144": 2.45, "H145–O158": 1.0, "F144–Zn131": 1.94}}, {"state": "saddle 1", "is": "a saddle", "energy_eV": -0.54, "lengths_Å": {"O146–Zn131": 2.49, "H145–F144": 1.82, "H145–O158": 0.98, "F144–Zn131": 1.98}, "angles_deg": {"F144–Zn131–O146": 72, "O158–H145–F144": 140, "Zn131–F144–H145": 87}, "imaginary_wavenumber_per_cm": 42, "stiff_vibrations_per_cm": [1352, 1449, 1667, 3449], "bonded_neighbours_Å": {"Zn131": "F139 1.96, F144 1.98, F122 2.04, O117 2.05", "F144": "Zn133 1.97, Zn131 1.98", "H145": "O158 0.98", "O146": "C147 1.23", "O158": "H145 0.98, C153 1.31"}, "bader_charges_e": {"Zn131": 1.46, "F144": -0.76, "H145": 0.66, "O146": -1.18, "O158": -1.17}, "gap_eV": {"r²SCAN+rVV10": 1.8, "HSE06-D3(BJ)": 2.84}, "dipole_e_Å": 0.26}, {"state": "intermediate 1", "is": "a minimum", "energy_eV": -0.56, "lengths_Å": {"O146–Zn131": 2.12, "H145–F144": 1.56, "H145–O158": 1.0, "F144–Zn131": 2.08}}, {"state": "intermediate 2", "is": "a minimum", "energy_eV": -0.55, "lengths_Å": {"O146–Zn131": 2.02, "H145–F144": 1.49, "H145–O158": 1.01, "F144–Zn131": 2.16}, "other_bonds_since_the_reactants": "F106–Zn133 and F107–Zn136 formed, and F106–Zn130 and F107–Zn131 parted"}, {"state": "saddle 2", "is": "a saddle", "energy_eV": -0.54, "lengths_Å": {"O146–Zn131": 1.99, "H145–F144": 1.4, "H145–O158": 1.03, "F144–Zn131": 2.42}, "angles_deg": {"F144–Zn131–O146": 72, "O158–H145–F144": 166, "Zn131–F144–H145": 78}, "imaginary_wavenumber_per_cm": 30, "stiff_vibrations_per_cm": [1358, 1480, 1634, 2596], "bonded_neighbours_Å": {"Zn131": "O117 1.92, O146 1.99, F139 1.93, F122 2.10", "F144": "Zn133 1.91", "H145": "O158 1.03", "O146": "C147 1.25, Zn131 1.99", "O158": "H145 1.03, C153 1.29"}, "bader_charges_e": {"Zn131": 1.43, "F144": -0.77, "H145": 0.69, "O146": -1.19, "O158": -1.2}, "gap_eV": {"r²SCAN+rVV10": 1.79, "HSE06-D3(BJ)": 3.06}, "dipole_e_Å": 0.34, "other_bonds_since_the_reactants": "F106–Zn133 and F107–Zn136 formed, and F106–Zn130 and F107–Zn131 parted"}, {"state": "the path's end", "is": "a minimum", "energy_eV": -0.81, "lengths_Å": {"O146–Zn131": 2.08, "H145–F144": 1.01, "H145–O158": 1.38, "F144–Zn131": 3.31}, "stiff_vibrations_per_cm": [1372, 1588, 2338], "bonded_neighbours_Å": {"Zn131": "F139 1.95, F122 2.12, F107 2.16, O117 1.99, O146 2.08, O158 2.23", "F144": "H145 1.01, Zn133 2.02", "H145": "F144 1.01", "O146": "C147 1.26, Zn131 2.08", "O158": "C153 1.28, Zn131 2.23"}, "bader_charges_e": {"Zn131": 1.45, "F144": -0.74, "H145": 0.72, "O146": -1.22, "O158": -1.22}, "gap_eV": {"r²SCAN+rVV10": 1.78, "HSE06-D3(BJ)": 3.04}, "dipole_e_Å": 0.28, "other_bonds_since_the_reactants": "Zn131–O158 formed"}, {"state": "the surface after the step", "is": "a minimum", "lengths_Å": {"O146–Zn131": 2.08}, "stiff_vibrations_per_cm": [1431, 1623], "bonded_neighbours_Å": {"Zn131": "F139 1.97, F107 2.15, F122 2.16, O117 2.04, O146 2.08, O158 2.09", "O146": "C147 1.29, Zn133 2.04, Zn131 2.08", "O158": "C153 1.25, Zn131 2.09"}, "bader_charges_e": {"Zn131": 1.46, "O146": -1.24, "O158": -1.2}, "gap_eV": {"r²SCAN+rVV10": 1.8, "HSE06-D3(BJ)": 2.98}, "band_edges_from_the_vacuum_eV": {"r²SCAN+rVV10": {"highest_filled": -7.49, "lowest_empty": -5.68}, "HSE06-D3(BJ)": {"highest_filled": -8.32, "lowest_empty": -5.33}}, "dipole_e_Å": 0.29, "other_bonds_since_the_reactants": "Zn131–O158 and Zn133–O146 formed"}, {"state": "the leaving gas", "is": "a molecule of HF", "lengths_Å": {"H145–F144": 0.92}, "stiff_vibrations_per_cm": [4093], "bonded_neighbours_Å": {"F144": "H145 0.92", "H145": "F144 0.92"}, "bader_charges_e": {"F144": -0.72, "H145": 0.72}, "homo_lumo_gap_eV": {"r²SCAN+rVV10": 9.74, "HSE06-D3(BJ)": 10.74}}]}, "structures": {"about": "Positions in Å of the reacting groups and the atoms that hold them, with the vacuum along +z. The minima and saddles are r²SCAN+rVV10's. The slab is periodic in its plane, so two bonded atoms may be printed a cell apart.", "the path's start": "F107 -1.07 4.84 15.79; O117 0.62 7.16 16.27; F122 1.87 4.49 16.87; Zn131 0.20 5.58 17.44; Zn133 1.98 7.91 17.66; F139 -0.94 4.22 18.17; F144 1.04 6.67 18.82; H145 0.18 5.19 20.57; O146 1.24 3.90 20.48; C147 0.48 2.97 20.76; C148 1.06 1.55 20.83; F149 0.77 0.89 19.68; F150 2.38 1.55 20.98; F151 0.51 0.85 21.83; C152 -0.92 3.12 21.00; C153 -1.45 4.37 20.93; C154 -2.94 4.64 21.07; F155 -3.63 3.52 21.23; F156 -3.18 5.45 22.11; F157 -3.40 5.26 19.96; O158 -0.77 5.47 20.72; H159 -1.55 2.26 21.19", "saddle 1": "F107 -1.04 4.82 15.75; O117 0.63 7.11 16.28; F122 1.86 4.51 16.84; Zn131 0.26 5.56 17.56; Zn133 1.93 8.00 17.60; F139 -1.17 4.34 18.10; F144 0.84 6.94 18.85; H145 -0.12 6.04 20.10; O146 1.16 4.39 19.57; C147 0.67 3.59 20.38; C148 1.51 2.34 20.74; F149 1.21 1.34 19.90; F150 2.81 2.60 20.65; F151 1.25 1.92 21.99; C152 -0.62 3.68 20.97; C153 -1.38 4.81 20.90; C154 -2.83 4.82 21.37; F155 -3.18 3.67 21.92; F156 -3.04 5.80 22.25; F157 -3.62 5.04 20.31; O158 -1.04 5.99 20.45; H159 -1.03 2.83 21.49", "saddle 2": "F107 -1.31 4.35 15.80; O117 0.60 7.07 16.26; F122 1.93 4.51 16.81; Zn131 0.46 5.75 17.65; Zn133 2.01 8.31 17.47; F139 -0.89 4.49 18.21; F144 0.67 7.88 18.78; H145 -0.33 7.26 19.53; O146 1.51 5.45 19.31; C147 1.21 5.05 20.45; C148 2.37 4.32 21.16; F149 2.03 3.84 22.36; F150 2.78 3.30 20.40; F151 3.39 5.17 21.31; C152 -0.04 5.12 21.11; C153 -1.12 5.86 20.71; C154 -2.51 5.55 21.28; F155 -2.48 4.56 22.17; F156 -3.02 6.63 21.88; F157 -3.32 5.20 20.28; O158 -1.21 6.84 19.88; H159 -0.18 4.48 21.96", "the path's end": "F107 -1.10 4.83 15.84; O117 0.63 7.17 16.35; F122 1.81 4.47 16.71; Zn131 0.16 5.58 17.44; Zn133 2.02 8.02 17.65; F139 -0.77 4.07 18.25; F144 0.58 8.46 19.00; H145 -0.13 7.74 19.00; O146 1.58 5.93 18.91; C147 1.34 5.60 20.10; C148 2.55 4.98 20.82; F149 2.33 4.78 22.12; F150 2.82 3.79 20.26; F151 3.62 5.77 20.68; C152 0.10 5.64 20.75; C153 -1.03 6.09 20.08; C154 -2.43 5.87 20.66; F155 -2.40 5.25 21.85; F156 -3.05 7.05 20.82; F157 -3.15 5.13 19.82; O158 -1.04 6.70 18.95; H159 0.00 5.21 21.73"}, "notes_on_the_results": {"doubts": ["This path leaves the surface 0.34 eV above its lowest form, so its reaction energy, and any rise to its products, overstate what the exchange has to cost."]}, "run_times": ["search for a molecule's low forms with the learned potential OrbMol-v2, 2 runs (2 to 15 atoms): 16 to 82 s each on 8 vCPUs (AMD EPYC).", "search for the step's paths with the learned potential PET-MAD and D3(BJ) (159 atoms): 9,000 s on 16 vCPUs (AMD EPYC).", "r²SCAN+rVV10 relaxation, with the learned potential PET-MAD choosing the steps, 13 runs (144 to 159 atoms): 44 to 258 s each on 16 vCPUs (AMD EPYC, AMD EPYC 9755, Intel Xeon).", "r²SCAN+rVV10 single point, with a search for lower electronic states, 19 runs (144 to 159 atoms): 83 to 339 s each on 16 vCPUs (AMD EPYC, AMD EPYC 9755, Intel Xeon).", "r²SCAN+rVV10 relaxation of a molecule in the DFT code, with the learned potential PET-MAD choosing the steps, 3 runs (2 to 15 atoms): 15 to 44 s each on 8 vCPUs (AMD EPYC).", "r²SCAN+rVV10 single point of a molecule in the DFT code, with a search for lower electronic states, 4 runs (2 to 15 atoms): 14 to 38 s each on 8 vCPUs (AMD EPYC).", "r²SCAN+rVV10 search for saddles and their ends in the DFT code, with the learned potential PET-MAD choosing the steps (159 atoms): 2,423 s on 16 vCPUs (Intel Xeon).", "rev-vdW-DF2 single point of a molecule in the DFT code, with a search for lower electronic states, 3 runs (2 to 15 atoms): 14 to 22 s each on 8 vCPUs (AMD EPYC).", "RPBE single point of a molecule in the DFT code, with a search for lower electronic states, 3 runs (2 to 15 atoms): 8 to 12 s each on 8 vCPUs (AMD EPYC).", "HSE06-D3(BJ) single point of a molecule in the DFT code, with a search for lower electronic states, 2 runs (15 atoms): 17 to 19 s each on one H200.", "ωB97M-V single point of a molecule in the DFT code, with a search for lower electronic states, 2 runs (15 atoms): 18 to 22 s each on one H200.", "HSE06-D3(BJ) single point of a molecule in the DFT code, with a search for lower electronic states, 2 runs (2 atoms): 13 to 19 s each on 8 vCPUs (AMD EPYC).", "ωB97M-V single point of a molecule in the DFT code, with a search for lower electronic states, 2 runs (2 atoms): 36 to 66 s each on 8 vCPUs (AMD EPYC).", "rev-vdW-DF2 single point, with a search for lower electronic states, 3 runs (144 to 157 atoms): 48 to 165 s each on 16 vCPUs (AMD EPYC, AMD EPYC 9755).", "RPBE single point, with a search for lower electronic states, 3 runs (144 to 157 atoms): 33 to 149 s each on 16 vCPUs (AMD EPYC, AMD EPYC 9755).", "HSE06-D3(BJ) single point, with a search for lower electronic states, 2 runs (144 to 157 atoms): 15 to 20 s each on one H100.", "ωB97M-V single point, with a search for lower electronic states, 2 runs (144 to 157 atoms): 29 to 47 s each on one H100.", "rev-vdW-DF2 single points on 5 structures in the DFT code, with a search for lower electronic states (159 atoms): 698 s on 16 vCPUs (AMD EPYC).", "RPBE single points on 5 structures in the DFT code, with a search for lower electronic states (159 atoms): 437 s on 16 vCPUs (AMD EPYC).", "HSE06-D3(BJ) single points on 5 structures in the DFT code, with a search for lower electronic states (159 atoms): 83 s on one H200.", "ωB97M-V single points on 5 structures in the DFT code, with a search for lower electronic states (159 atoms): 176 s on one H200.", "r²SCAN+rVV10 force constants by finite differences in the DFT code, 6 runs (144 to 159 atoms): 546 to 1,864 s each on 16 vCPUs (AMD EPYC, Intel Xeon).", "r²SCAN+rVV10 force constants by finite differences in the DFT code, 2 runs (2 to 15 atoms): 41 to 146 s each on 8 vCPUs (AMD EPYC).", "search for bound states with the learned potential PET-MAD and D3(BJ) (159 atoms): 358 s on 16 vCPUs (Intel Xeon).", "search for low forms with the learned potential PET-MAD and D3(BJ), 4 runs (141 to 157 atoms): 1,757 to 4,819 s each on 16 vCPUs (AMD EPYC).", "search for low forms with the learned potential PET-MAD and D3(BJ) (144 atoms): 1,918 s on 32 vCPUs (AMD EPYC).", "HSE06-D3(BJ) single point, with a search for lower electronic states (144 atoms): 15 s on one H200.", "ωB97M-V single point, with a search for lower electronic states (144 atoms): 29 s on one H200.", "r²SCAN+rVV10 relaxation of a molecule in the DFT code, with the learned potential OrbMol-v2 choosing the steps, 2 runs (2 to 15 atoms): 12 to 27 s each on 16 vCPUs (AMD EPYC).", "r²SCAN+rVV10 single point of a molecule in the DFT code, with a search for lower electronic states (15 atoms): 29 s on 16 vCPUs (AMD EPYC).", "rev-vdW-DF2 single point of a molecule in the DFT code, with a search for lower electronic states (15 atoms): 20 s on 16 vCPUs (AMD EPYC).", "RPBE single point of a molecule in the DFT code, with a search for lower electronic states (15 atoms): 13 s on 16 vCPUs (AMD EPYC)."]}